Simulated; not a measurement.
{"formula": "Bi3FeCr2O12", "space_group": "C2/c", "property": "orbital make-up of the electronic states", "method": {"name": "r²SCAN+U (U = 2.5 eV on Fe and 1 eV on Cr), with Löwdin's projections of the states", "program": "our DFT code", "known_error": "In our tests on eleven compounds of Cr to Ni, VASP's U, which acts on other orbitals than our DFT code's, gave the d states 1 to 9 points more of the valence edge, in one made the lowest empty state another band's, and moved the d states' centre up by up to 0.4 eV and the anion's p down by up to 0.6 in the five where those were compared, while another choice of orbitals often changes a share by 10 to 60% of itself."}, "notes": ["Our DFT code projects the states on free atoms' orbitals, made orthogonal by Löwdin's method, and our own script averages over energy, so counts and shares are approximate.", "A shell's centre is the mean energy of the middle 80% of its filled states, over all its element's atoms, and its marks are the means around their 10% and 90% points. Its count includes its share of the bonds, so a formally empty shell has one too.", "What a shell has below the lowest energy that is counted, as in the 2s bands of N, O and F, is left out, so its count can be short.", "Energies are from the valence-band top, and states are counted down to −12 eV, or −17 for Bi 6s. A shell may have gaps between its marks, so its centre is a mean and needn't be a level. Weight in a distant band can pull a mark far out, and the centre too.", "The U lowers the filled states of the shell that it acts on and raises the empty ones, so these figures depend on its size.", "The shares of the highest filled and the lowest empty state are means over any states that are degenerate with them. Those within 0.3 eV can differ, since a flatter band nearby can outweigh that state.", "The rest of the states lies in shells that aren't named, such as most elements' outer s, or in no orbital, as between the atoms. Most metals' empty p shells aren't projected on, so their neighbours' counts and shares take in part of that weight.", "These states are calculated without spin–orbit coupling, which would split Bi 6p.", "The remaining notes are on the crystal's structure and ground state.", "In our tests on oxides, the gap in r²SCAN with a U missed measured ones by 0.5 eV on average, and was about as often too wide as too narrow.", "r²SCAN+U can choose the wrong magnetic order, or give one to a crystal that really has none."], "structure": {"cell": {"a": 16.467, "b": 11.802, "c": 5.148, "beta": 105.66}, "sites": [["Bi", "4e", 0, 0.1621, 0.25], ["Bi", "8f", 0.1574, 0.3853, 0.4141], ["Fe", "4e", 0, 0.6067, 0.25], ["Cr", "8f", 0.1655, 0.1304, 0.9269], ["O", "8f", 0.0482, 0.3025, 0.5224], ["O", "8f", 0.0897, 0.0559, 0.7386], ["O", "8f", 0.0896, 0.4622, 0.0242], ["O", "8f", 0.1215, 0.2119, 0.1279], ["O", "8f", 0.208, 0.2058, 0.7337], ["O", "8f", 0.2404, 0.0513, 0.1173]], "relaxed_in": "r²SCAN+U (U = 2.5 eV on Fe and 1 eV on Cr)", "starting_structure": "a guess, made by putting other elements into another crystal's structure, and relaxing or resizing it with learned potentials"}, "values": {"filled_shells": {"Bi 6s": {"electrons_per_atom": 1.8, "centre_eV": -7.88, "lower_mark_eV": -9.7, "upper_mark_eV": -0.9}, "Bi 6p": {"electrons_per_atom": 1.2, "centre_eV": -3.7, "lower_mark_eV": -5.4, "upper_mark_eV": -1.2}, "Fe 3d": {"electrons_per_atom": 5.7, "centre_eV": -5.42, "lower_mark_eV": -6.4, "upper_mark_eV": -1.6}, "Cr 3d": {"electrons_per_atom": 3.9, "centre_eV": -4.21, "lower_mark_eV": -5.1, "upper_mark_eV": -2.6}, "O 2p": {"electrons_per_atom": 4.8, "centre_eV": -2.65, "lower_mark_eV": -5.1, "upper_mark_eV": -0.7}}, "shares_within_0.3_eV_of_the_valence_band_top_percent": {"O 2p": 76, "Bi 6s": 13, "Bi 6p": 4, "Fe 3d": 3, "Cr 3d": 2, "the rest": 2}, "shares_within_0.3_eV_of_the_conduction_band_bottom_percent": {"Cr 3d": 51, "O 2p": 32, "Bi 6p": 9, "Fe 3d": 3, "the rest": 5}, "shares_of_the_highest_filled_state_percent": {"O 2p": 76, "Bi 6s": 15, "Bi 6p": 4, "Fe 3d": 2, "Cr 3d": 1, "the rest": 1}, "shares_of_the_lowest_empty_state_percent": {"Cr 3d": 50, "O 2p": 27, "Bi 6p": 11, "Fe 3d": 5, "the rest": 7}}, "ground_state": {"method": "r²SCAN+U", "program": "our DFT code", "energy_above_hull_meV_per_atom": 0, "magnetic_order": "antiferromagnetic"}, "run_times": {"this_property": ["Our DFT code, r²SCAN+U single point with density of states (72 atoms, 3×3×3 k-mesh, 6×6×6 k-mesh for the density of states, spin-polarised): 13 min on 16 vCPUs (AMD EPYC)."]}}